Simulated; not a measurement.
{"formula": "Sc2Pt4GeSi", "space_group": "Amm2", "property": "electric field gradients and quadrupole couplings", "method": {"name": "r²SCAN", "program": "dft", "known_error": "These runs use's own PAW data, which differ from the ground state's."}, "notes": ["The gradients are for atoms at rest. Vzz is the tensor's principal value of largest size. A coupling is the size of eQVzz/h, for the isotope's tabulated quadrupole moment Q (Stone, IAEA, INDC(NDS)-0833, 2021). A site's number counts its element's sites in the structure's order.", "Spin–orbit coupling is left out, which can move the gradients at and beside Pt. In our tests it moved some heavy elements' by next to nothing, and Bi's in Bi₂Se₃ by over half."], "caution": "Some of these results are doubtful; see the notes after them.", "values": {"sites": {"Sc1": {"Vzz_1e21_V_per_m2": 1.7, "asymmetry": 0.35, "isotope": "45Sc", "quadrupole_coupling_size_MHz": 9.04, "highest_NQR_line_MHz": 1.91}, "Sc2": {"Vzz_1e21_V_per_m2": 1.77, "asymmetry": 0.47, "isotope": "45Sc", "quadrupole_coupling_size_MHz": 9.43, "highest_NQR_line_MHz": 1.98}, "Pt1": {"Vzz_1e21_V_per_m2": 16.0, "asymmetry": 0.34, "Vzz_axis": "along b"}, "Pt2": {"Vzz_1e21_V_per_m2": 18.1, "asymmetry": 0.77, "Vzz_axis": "along b"}, "Ge": {"Vzz_1e21_V_per_m2": -4.04, "asymmetry": 0.92, "isotope": "73Ge", "quadrupole_coupling_size_MHz": 19.2, "highest_NQR_line_MHz": 2.96}, "Si": {"Vzz_1e21_V_per_m2": -1.73, "asymmetry": 0.27}}}, "structure": {"cell": {"a": 7.05, "b": 3.691, "c": 9.987}, "sites": [["Sc", "2a", 0, 0, 0], ["Sc", "2b", 0.5, 0, 0.0899], ["Pt", "4c", 0.2078, 0, 0.6788], ["Pt", "4c", 0.3036, 0, 0.4073], ["Ge", "2a", 0, 0, 0.2803], ["Si", "2b", 0.5, 0, 0.8092]], "relaxed_in": "r²SCAN", "starting_structure": "a calculated one from the Open Quantum Materials Database"}, "ground_state": {"method": "r²SCAN", "program": "dft", "energy_above_hull_meV_per_atom": 7, "magnetic_order": "none"}, "notes_on_the_results": {"notes": ["By Löwdin's projections in the DFT code, Pt1's d orbitals hold 9.00 electrons, and dxy + dx²−y² − (dxz + dyz)/2 − dz² is −0.06, with z along the axis of Vzz; Pt2's d orbitals hold 8.99 electrons, and dxy + dx²−y² − (dxz + dyz)/2 − dz² is −0.05, with z along the axis of Vzz. These counts move charge from anions to cations, so they compare only between sites with like neighbours, and to about 0.03 electron. A positive imbalance makes Vzz more positive, but uneven p orbitals, which aren't counted, often outweigh it.", "The gradient at Pt1 and Pt2 is what is left of large parts that cancel.", "At Sc1, Sc2, Ge and Si, a coarser mesh of k-points may change the gradient by up to a quarter, or by 0.04 × 10²¹ V/m² where it is small.", "We haven't compared a gradient at Pt1 and Pt2 with measurement, so the known error doesn't cover it.", "Where the asymmetry is near 1, Vzz's sign and axis say little."]}, "run_times": {"this_property": ["r²SCAN single point with electric field gradients (8 atoms, 3,240 k-points): 3.9 min on 4 vCPUs (Intel Xeon).", "r²SCAN single point with electric field gradients on a coarser k-mesh as a check (8 atoms, 1,470 k-points): 2.5 min on 4 vCPUs (Intel Xeon).", "r²SCAN single point (8 atoms, 750 k-points): 54 s on 4 vCPUs (AMD EPYC).", "Together these used 29 vCPU-minutes."]}}